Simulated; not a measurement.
{"formula": "Mg3RhGa3", "space_group": "C2/m", "property": "electric field gradients and quadrupole couplings", "method": {"name": "r²SCAN", "program": "dft", "known_error": "In our tests on 74 crystals, 83 quadrupole couplings of various elements lay typically 10% from the measured ones, and within 25% four times in five, though small ones can be far off."}, "notes": ["The gradients are for atoms at rest. Vzz is the tensor's principal value of largest size. A coupling is the size of eQVzz/h, for the isotope's tabulated quadrupole moment Q (Stone, IAEA, INDC(NDS)-0833, 2021). A site's number counts its element's sites in the structure's order."], "caution": "Some of these results are doubtful; see the notes after them.", "values": {"sites": {"Mg1": {"Vzz_1e21_V_per_m2": -1.8, "asymmetry": 0.79, "isotope": "25Mg", "quadrupole_coupling_size_MHz": 8.66, "highest_NQR_line_MHz": 2.37}, "Mg2": {"Vzz_1e21_V_per_m2": -0.85, "asymmetry": 0.68, "isotope": "25Mg", "quadrupole_coupling_size_MHz": 4.09, "highest_NQR_line_MHz": 1.14}, "Mg3": {"Vzz_1e21_V_per_m2": -0.69, "asymmetry": 0.72, "isotope": "25Mg", "quadrupole_coupling_size_MHz": 3.32, "highest_NQR_line_MHz": 0.92}, "Rh": {"Vzz_1e21_V_per_m2": -5.74, "asymmetry": 0.49}, "Ga1": {"Vzz_1e21_V_per_m2": 5.02, "asymmetry": 0.3, "Vzz_axis": "at 73° to its shortest bond (to Rh)", "isotope": "69Ga", "quadrupole_coupling_size_MHz": 20.8, "highest_NQR_line_MHz": 10.5}, "Ga2": {"Vzz_1e21_V_per_m2": 7.15, "asymmetry": 0.46, "Vzz_axis": "along b", "isotope": "69Ga", "quadrupole_coupling_size_MHz": 29.6, "highest_NQR_line_MHz": 15.3}, "Ga3": {"Vzz_1e21_V_per_m2": 9.47, "asymmetry": 0.73, "Vzz_axis": "along b", "isotope": "69Ga", "quadrupole_coupling_size_MHz": 39.2, "highest_NQR_line_MHz": 21.3}}}, "structure": {"cell": {"a": 10.024, "b": 3.687, "c": 14.425, "beta": 106.69}, "sites": [["Mg", "4i", 0.0091, 0, 0.375], ["Mg", "4i", 0.1186, 0, 0.9216], ["Mg", "4i", 0.2513, 0, 0.2413], ["Rh", "4i", 0.2753, 0, 0.6224], ["Ga", "4i", 0.3566, 0, 0.4699], ["Ga", "4i", 0.3917, 0, 0.9238], ["Ga", "4i", 0.4765, 0, 0.7729]], "relaxed_in": "r²SCAN", "starting_structure": "a calculated one from the Alexandria database"}, "ground_state": {"method": "r²SCAN", "program": "dft", "energy_above_hull_meV_per_atom": 55, "magnetic_order": "none"}, "notes_on_the_results": {"notes": ["By Löwdin's projections, Ga1's p orbital along the axis of Vzz holds 0.77 electrons, and the two across it 0.88 each on average; Ga2's p orbital along the axis of Vzz holds 0.89 electrons, and the two across it 1.00 each on average; Ga3's p orbital along the axis of Vzz holds 0.88 electrons, and the two across it 1.06 each on average. These counts move charge from anions to cations, so they compare only between sites with like neighbours, and to about 0.03 electron. In our tests an imbalance of under 0.2 electron followed the gradient poorly.", "At Mg1, Mg2, Mg3 and Rh, a coarser mesh of k-points may change the gradient by up to a quarter, or by 0.04 × 10²¹ V/m² where it is small."]}, "run_times": {"this_property": ["r²SCAN single point with electric field gradients, 2 runs (14 atoms): 10 s (405 k-points) and 28 s (864 k-points) on 16 vCPUs (AMD EPYC).", "r²SCAN single point (14 atoms, 405 k-points): 17 s on 16 vCPUs (AMD EPYC).", "Together these used 15 vCPU-minutes."]}}